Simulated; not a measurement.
{"formula": "CaSiTeO6", "space_group": "P312", "property": "electric field gradients and quadrupole couplings", "method": {"name": "r²SCAN", "program": "dft", "known_error": "In our tests on 74 crystals, 83 quadrupole couplings of various elements lay typically 10% from the measured ones, and within 25% four times in five, though small ones can be far off."}, "notes": ["The gradients are for atoms at rest. Vzz is the tensor's principal value of largest size. A coupling is the size of eQVzz/h, for the isotope's tabulated quadrupole moment Q (Stone, IAEA, INDC(NDS)-0833, 2021).", "Spin–orbit coupling is left out, which can move the gradients at and beside Te. In our tests it moved some heavy elements' by next to nothing, and Bi's in Bi₂Se₃ by over half.", "The remaining notes are on the crystal's structure and ground state.", "The gap in r²SCAN is typically 20 to 30% too narrow, by our tests."], "structure": {"cell": {"a": 4.921, "c": 5.077}, "sites": [["Ca", "1a", 0, 0, 0], ["Si", "1d", "1/3", "2/3", 0.5], ["Te", "1f", "2/3", "1/3", 0.5], ["O", "6l", 0.019, 0.3848, 0.7034]], "relaxed_in": "r²SCAN", "starting_structure": "a calculated one, made by putting other elements into a structure from the Materials Project or the Crystallography Open Database and relaxing it with the learned potential PET-OMat"}, "values": {"sites": {"Ca": {"Vzz_1e21_V_per_m2": -2.1, "asymmetry": 0.0, "isotope": "43Ca", "quadrupole_coupling_size_MHz": 2.07, "highest_NQR_line_MHz": 0.443}, "Si": {"Vzz_1e21_V_per_m2": 0.28, "asymmetry": 0.0}, "Te": {"Vzz_1e21_V_per_m2": 3.93, "asymmetry": 0.0}, "O": {"Vzz_1e21_V_per_m2": 9.98, "asymmetry": 0.78, "Vzz_axis": "at 59° to its shortest bond (to Si)", "isotope": "17O", "quadrupole_coupling_size_MHz": 6.18, "highest_NQR_line_MHz": 1.69}}}, "ground_state": {"method": "r²SCAN", "program": "dft", "energy_above_hull_meV_per_atom": 10, "magnetic_order": "none"}, "notes_on_the_results": {"notes": ["By Löwdin's projections, O's p orbital along the axis of Vzz holds 1.51 electrons, and the two across it 1.78 each on average. These counts move charge from anions to cations, so they compare only between sites with like neighbours, and to about 0.03 electron. In our tests such counts followed large changes of a gradient, but not always those of about 10%."]}, "run_times": {"this_property": ["r²SCAN single point with electric field gradients (9 atoms, 8×8×8 k-mesh): 13 s on 4 vCPUs (AMD EPYC).", "r²SCAN single point (9 atoms, 8×8×8 k-mesh): 13 s on 4 vCPUs (AMD EPYC).", "Together these used 1.7 vCPU-minutes."]}}